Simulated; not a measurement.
{"material": "amorphous SiO₂/largely crystalline HfO₂ with an oxide layer of Ca, at 3.6×10¹⁴ cations/cm²", "family": "thinner and thicker dipole layers between amorphous silica and largely crystalline hafnia", "design": {"dopant": "Ca", "codopant": null, "share": 50, "cations": 4}, "added_cations_1e14_per_cm2": {"Ca": 3.63}, "method": "Learned potentials made this structure. NEP89 quenched the two films, and PET-MAD relaxed them, and then, with every mass set to 25 u, melted the middle of the stack at 5000 K, held it at 3200 K for 4.5 ps, cooled it to 1400 K in 9 ps and then to 100 K, and relaxed it. r²SCAN at 500 eV (PAW, Γ point, dipole correction) then relaxed it for up to 12 steps, towards 0.12 eV/Å. Atoms tagged 0 stayed where the potentials put them, and those tagged 2 moved as one body. The undoped stacks' and crystalline oxides' values were calculated beforehand in the DFT code, with the same PAW files. A threshold shift is the vacuum step of a blank, which is the same stack with a layer of HfO₂, less this stack's. The blank's layer has as many cations as this one. What HSE06 adds to the blank is taken from a blank with eight. No cell was tested for whether bonds still join the silica to the hafnia.", "check_against_measurements": "At this dose the method failed its check. With La, Al and Y, mean shifts from the blank were 0.165 V off, where predicting no shift gives 0.166, though the three came out in the measured order. From the stack with no layer, which wasn't the check's zero, they were 0.05 V off. The measured values were interpolated or scaled from other doses, and the other elements and quantities are unchecked at this one. No measured shift was compared for Ca.", "limits": "There is no silicon channel, gate metal or fixed charge, and the layer was put at the interface by hand. The potentials have no explicit long-range electrostatics. PET-MAD's energies favour large dipoles more than r²SCAN's do, so it probably exaggerates differences between layers. The slab's free faces can set its gap. The melt's height is fixed by an assumed volume for each oxide, which the added thickness mostly repeats.", "note": "This is one small glass. Its step scatters from glass to glass by 0.6 to 1.2 V, depending on the layer, so only the mean of many is a prediction. A state's shares are as the DFT code divides it among the atoms, and another division would give other shares.", "zero_of_the_shifts": "The blank only adds HfO₂ to HfO₂, which should shift nothing, yet its vacuum step lies 0.21 ± 0.05 V from that of the stack with no layer, for an unknown cause. So the zero of these shifts is unsure by about that much, and those from the blank were mostly more negative than the measured ones.", "threshold_shift_of_all_cells_V": {"mean": -0.455, "standard_error": 0.08, "cells": 128, "mean_from_the_stack_with_no_layer": -0.241}, "r2SCAN": {"vacuum_step_hafnia_less_silica_eV": -0.089, "slab_gap_eV": 4.045, "highest_filled_state_shares": {"Si": 0.0, "O": 0.94, "Hf": 0.05, "Ca": 0.01}, "lowest_empty_state_shares": {"Si": 0.22, "O": 0.74, "Hf": 0.01, "Ca": 0.03}, "threshold_shift_V": -1.846, "largest_force_left_eV_per_angstrom": 0.086, "dopants": {"Ca": {"effective_coordination_number": 4.61, "oxygen_bond_angstrom": 2.289, "share_of_its_oxygens_on_Si": 0.65, "share_of_its_oxygens_on_Hf": 0.5}}, "Si_O_Si_bridges": 43, "oxygens_on_one_Si": 10, "O_O_bonds": 0}, "structure_from_the_learned_potentials": {"cell_angstrom": [10.5, 10.5, 28.0], "elements": "Si O O O O Si Si O O O Si O Si O O Si Si O Si Si O O O O O O O Si O O Si O O O O O O O Si O Si Si O O Si O Si O O O O Si O O O O Si O O O Si O O Si O O Si O O Si Si Si O Hf Hf O O O O O O O O Hf O Hf O O O O O Hf O Hf O Hf O O O O O Hf Hf O O Hf Hf O O O O O Hf Hf O O O O Hf Hf O O O O Hf Hf O O O O Hf Hf O O Hf Hf O Hf Hf O O O Hf O O O Ca O Ca O Ca Ca", "tags": "00000101101101110010101010110010110000110110010101101101111000011010010022122212111111222121212112212111221211122211112212211211122222211221221111111111", "positions_angstrom": [[2.89, 8.423, 6.063], [7.888, 6.806, 6.411], [8.286, 2.009, 7.389], [9.665, 8.575, 5.915], [4.387, 8.602, 5.487], [7.017, 1.681, 14.132], [6.776, 9.222, 8.944], [4.224, 3.564, 9.944], [10.395, 2.914, 11.225], [8.072, 8.752, 8.08], [1.152, 6.344, 13.578], [8.097, 5.416, 11.113], [1.938, 3.24, 7.13], [7.367, 10.409, 9.957], [6.818, 7.459, 12.348], [9.207, 6.098, 10.146], [1.843, 8.073, 8.604], [3.144, 2.26, 6.65], [7.098, 5.799, 12.335], [1.388, 6.0, 6.604], [5.92, 1.886, 10.781], [4.971, 0.527, 5.897], [2.012, 6.849, 12.275], [1.742, 9.541, 5.705], [9.334, 7.642, 10.409], [8.966, 5.626, 8.599], [0.133, 5.388, 10.441], [6.986, 4.846, 14.975], [0.643, 9.047, 8.062], [0.4, 2.81, 6.825], [0.477, 1.565, 10.508], [2.182, 4.626, 6.367], [4.285, 7.616, 11.537], [8.349, 1.306, 14.986], [7.006, 9.18, 5.652], [5.868, 2.868, 6.342], [1.496, 6.551, 8.136], [10.315, 5.756, 6.307], [2.75, 8.157, 11.654], [6.204, 8.076, 9.885], [8.16, 8.385, 6.486], [6.63, 0.583, 11.35], [5.573, 0.932, 14.418], [10.125, 0.452, 6.435], [8.85, 5.644, 6.976], [2.111, 1.71, 10.406], [0.329, 9.528, 6.525], [2.093, 8.374, 10.153], [4.987, 1.571, 8.401], [7.472, 1.128, 12.599], [0.333, 5.029, 13.035], [9.874, 1.693, 7.407], [0.082, 0.283, 11.357], [5.685, 9.833, 11.801], [2.157, 7.042, 5.627], [5.703, 5.081, 12.266], [5.775, 8.236, 11.441], [2.183, 4.137, 11.365], [0.486, 7.597, 14.349], [5.635, 9.435, 7.817], [4.702, 1.822, 6.808], [6.578, 3.609, 8.703], [3.113, 8.473, 7.68], [0.577, 4.369, 11.569], [2.226, 5.887, 14.713], [1.97, 3.516, 8.714], [2.681, 3.226, 10.131], [10.328, 1.296, 8.891], [8.047, 4.34, 6.511], [5.48, 2.697, 9.479], [7.188, 3.207, 7.233], [5.518, 9.542, 6.204], [3.472, 1.782, 20.685], [10.471, 0.312, 22.078], [1.573, 7.083, 16.31], [6.967, 1.782, 20.69], [5.216, 4.27, 22.455], [5.222, 6.711, 22.506], [5.081, 8.32, 18.561], [5.223, 9.519, 22.451], [1.65, 0.311, 18.082], [5.443, 5.596, 18.085], [8.681, 8.337, 18.835], [3.362, 9.668, 18.307], [2.719, 9.377, 12.664], [10.373, 4.194, 18.299], [10.468, 4.31, 20.498], [10.466, 7.033, 20.693], [10.477, 9.561, 20.494], [6.878, 2.91, 17.003], [1.724, 9.516, 22.449], [4.94, 7.142, 16.661], [3.469, 4.311, 20.5], [3.645, 4.397, 18.289], [10.469, 1.785, 20.692], [7.033, 4.425, 18.349], [1.755, 8.333, 18.915], [3.47, 7.031, 20.695], [8.717, 4.27, 22.454], [8.687, 5.629, 18.704], [6.974, 7.029, 20.687], [4.0, 10.103, 14.666], [8.818, 6.957, 17.242], [0.196, 5.795, 17.097], [1.724, 1.458, 22.502], [3.472, 0.312, 22.076], [5.273, 1.67, 17.382], [8.716, 6.714, 22.513], [6.983, 7.877, 16.906], [7.861, 5.181, 16.358], [8.696, 3.052, 18.837], [3.476, 9.556, 20.495], [6.97, 5.563, 22.082], [8.718, 2.9, 20.98], [5.104, 0.337, 18.85], [3.058, 8.434, 16.654], [7.828, 5.594, 13.791], [10.31, 2.818, 16.81], [6.969, 0.314, 22.081], [8.719, 8.15, 20.978], [6.846, 0.371, 16.981], [1.717, 4.266, 22.454], [8.724, 9.522, 22.446], [3.121, 5.998, 17.199], [8.564, 1.768, 16.933], [1.719, 8.147, 20.978], [10.384, 8.324, 16.821], [9.101, 0.315, 18.134], [2.176, 0.429, 14.689], [5.217, 1.463, 22.508], [5.219, 2.902, 20.98], [5.223, 8.148, 20.979], [1.713, 6.708, 22.508], [6.97, 9.559, 20.497], [10.465, 5.562, 22.083], [6.854, 9.458, 18.327], [1.749, 3.576, 18.76], [1.72, 2.9, 20.978], [3.467, 5.561, 22.085], [5.562, 5.6, 15.309], [8.718, 1.462, 22.507], [6.971, 4.307, 20.499], [0.114, 9.568, 18.411], [5.274, 3.147, 18.926], [4.713, 8.206, 14.834], [3.764, 3.021, 16.878], [0.677, 9.926, 13.477], [3.988, 0.286, 16.58], [1.904, 1.845, 16.43], [6.809, 3.302, 14.392], [9.631, 9.572, 9.808], [4.252, 6.074, 13.505]]}, "structure_after_r2SCAN": {"cell_angstrom": [10.5, 10.5, 28.0], "elements": "Si O O O O Si Si O O O Si O Si O O Si Si O Si Si O O O O O O O Si O O Si O O O O O O O Si O Si Si O O Si O Si O O O O Si O O O O Si O O O Si O O Si O O Si O O Si Si Si O Hf Hf O O O O O O O O Hf O Hf O O O O O Hf O Hf O Hf O O O O O Hf Hf O O Hf Hf O O O O O Hf Hf O O O O Hf Hf O O O O Hf Hf O O O O Hf Hf O O Hf Hf O Hf Hf O O O Hf O O O Ca O Ca O Ca Ca", "tags": "00000101101101110010101010110010110000110110010101101101111000011010010022122212111111222121212112212111221211122211112212211211122222211221221111111111", "positions_angstrom": [[2.89, 8.423, 6.063], [7.888, 6.806, 6.411], [8.286, 2.009, 7.389], [9.665, 8.575, 5.915], [4.387, 8.602, 5.487], [6.868, 1.232, 14.14], [6.776, 9.222, 8.944], [4.219, 3.52, 9.949], [10.386, 2.781, 11.207], [8.072, 8.752, 8.08], [1.08, 6.165, 13.536], [8.134, 5.33, 11.121], [1.938, 3.24, 7.13], [7.355, 10.378, 9.945], [6.752, 7.278, 12.312], [9.239, 6.024, 10.16], [1.843, 8.073, 8.604], [3.144, 2.26, 6.65], [7.039, 5.612, 12.29], [1.388, 6.0, 6.604], [5.906, 1.812, 10.775], [4.971, 0.527, 5.897], [2.008, 6.665, 12.255], [1.742, 9.541, 5.705], [9.422, 7.558, 10.46], [8.966, 5.626, 8.599], [0.145, 5.246, 10.373], [6.8, 4.372, 14.867], [0.643, 9.047, 8.062], [0.4, 2.81, 6.825], [0.503, 1.464, 10.482], [2.182, 4.626, 6.367], [4.266, 7.4, 11.374], [8.169, 0.759, 14.968], [7.006, 9.18, 5.652], [5.868, 2.868, 6.342], [1.496, 6.551, 8.136], [10.315, 5.756, 6.307], [2.756, 7.954, 11.609], [6.281, 7.983, 9.822], [8.16, 8.385, 6.486], [6.527, 0.442, 11.312], [5.419, 0.492, 14.422], [10.125, 0.452, 6.435], [8.85, 5.644, 6.976], [2.133, 1.635, 10.344], [0.329, 9.528, 6.525], [2.06, 8.302, 10.16], [4.987, 1.571, 8.401], [7.369, 0.815, 12.597], [0.214, 4.897, 12.964], [9.874, 1.693, 7.407], [0.137, 0.156, 11.299], [5.57, 9.666, 11.65], [2.157, 7.042, 5.627], [5.659, 4.892, 12.081], [5.747, 8.055, 11.353], [2.163, 4.021, 11.387], [0.396, 7.387, 14.278], [5.635, 9.435, 7.817], [4.702, 1.822, 6.808], [6.578, 3.609, 8.703], [3.113, 8.473, 7.68], [0.543, 4.239, 11.531], [2.099, 5.565, 14.652], [1.97, 3.516, 8.714], [2.678, 3.165, 10.119], [10.328, 1.296, 8.891], [8.047, 4.34, 6.511], [5.494, 2.68, 9.496], [7.188, 3.207, 7.233], [5.518, 9.542, 6.204], [3.244, 0.948, 20.611], [10.243, -0.522, 22.004], [1.392, 6.427, 16.41], [6.739, 0.948, 20.615], [4.988, 3.435, 22.381], [4.994, 5.877, 22.432], [4.889, 7.555, 18.545], [4.995, 8.685, 22.377], [1.425, -0.471, 18.086], [5.225, 4.844, 17.982], [8.468, 7.527, 18.794], [3.18, 8.934, 18.274], [2.759, 9.161, 12.628], [10.151, 3.434, 18.233], [10.24, 3.476, 20.424], [10.238, 6.199, 20.618], [10.248, 8.727, 20.42], [6.664, 2.193, 16.897], [1.496, 8.682, 22.375], [4.733, 6.458, 16.648], [3.24, 3.477, 20.425], [3.426, 3.636, 18.23], [10.241, 0.951, 20.618], [6.797, 3.667, 18.286], [1.496, 7.498, 18.799], [3.241, 6.197, 20.621], [8.489, 3.436, 22.379], [8.469, 4.829, 18.641], [6.746, 6.195, 20.612], [3.831, 9.615, 14.551], [8.605, 6.203, 17.204], [-0.013, 5.042, 17.036], [1.495, 0.624, 22.427], [3.244, -0.522, 22.002], [5.064, 0.933, 17.285], [8.487, 5.88, 22.438], [6.77, 7.176, 16.858], [7.625, 4.537, 16.282], [8.455, 2.258, 18.76], [3.247, 8.722, 20.42], [6.742, 4.729, 22.008], [8.49, 2.066, 20.906], [4.918, -0.414, 18.774], [2.955, 7.667, 16.69], [7.642, 5.264, 13.774], [10.082, 2.045, 16.782], [6.74, -0.52, 22.006], [8.491, 7.315, 20.903], [6.631, -0.361, 16.884], [1.489, 3.432, 22.38], [8.495, 8.688, 22.371], [2.885, 5.243, 17.185], [8.327, 1.015, 16.948], [1.491, 7.313, 20.903], [10.139, 7.579, 16.784], [8.78, -0.521, 18.13], [1.982, -0.091, 14.705], [4.989, 0.629, 22.434], [4.99, 2.068, 20.906], [4.994, 7.314, 20.904], [1.485, 5.874, 22.433], [6.742, 8.725, 20.423], [10.236, 4.728, 22.009], [6.686, 8.738, 18.261], [1.532, 2.782, 18.658], [1.492, 2.066, 20.904], [3.238, 4.727, 22.011], [5.345, 5.068, 15.177], [8.489, 0.628, 22.433], [6.742, 3.473, 20.424], [-0.123, 8.802, 18.375], [5.061, 2.376, 18.848], [4.474, 7.73, 14.733], [3.577, 2.316, 16.788], [0.54, 9.582, 13.398], [3.75, -0.43, 16.537], [1.684, 1.151, 16.506], [6.681, 2.855, 14.266], [9.611, 9.49, 9.802], [4.128, 5.74, 13.376]]}, "run_times": ["melt and quench of 2 cells with the learned potential PET-MAD, 64 runs (152 atoms): 1,801 to 5,402 s each on 4 vCPUs (AMD EPYC, Intel Xeon).", "r²SCAN relaxation, 128 runs (152 atoms): 85 to 883 s each on 16 vCPUs (AMD EPYC, Intel Xeon).", "HSE06 single point, 4 runs (152 atoms): 352 to 643 s each on 16 vCPUs (AMD EPYC, Intel Xeon)."]}